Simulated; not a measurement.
{"formula": "TlPF6", "space_group": "R-3", "property": "orbital make-up of the electronic states", "method": {"name": "r²SCAN, with Löwdin's projections of the states", "program": "our DFT code", "known_error": "In our tests on 61 crystals, our DFT code and VASP agreed within 0.05 eV on a centre and 1 point on a share nine times in ten, but another choice of orbitals often changes a share by 10 to 60% of itself, and typically moves a centre by 0.1 eV, or by 0.3 for an early metal's d and 0.7 for a metal's p."}, "notes": ["Our DFT code projects the states on free atoms' orbitals, made orthogonal by Löwdin's method, and our own script averages over energy, so counts and shares are approximate.", "A shell's centre is the mean energy of the middle 80% of its filled states, over all its element's atoms, and its marks are the means around their 10% and 90% points. Its count includes its share of the bonds, so a formally empty shell has one too.", "What a shell has below the lowest energy that is counted, as in the 2s bands of N, O and F, is left out, so its count can be short.", "Energies are from the valence-band top, and states are counted down to −12 eV, or −17 for Tl 6s. A shell may have gaps between its marks, so its centre is a mean and needn't be a level. Weight in a distant band can pull a mark far out, and the centre too.", "The shares of the highest filled and the lowest empty state are means over any states that are degenerate with them. Those within 0.3 eV can differ, since a flatter band nearby can outweigh that state.", "The rest of the states lies in shells that aren't named, such as most elements' outer s, or in no orbital, as between the atoms.", "These states are calculated without spin–orbit coupling, which would split Tl 6p.", "The remaining notes are on the crystal's structure and ground state.", "Without spin–orbit coupling, the gap in r²SCAN of a halide of Tl or Pb is typically about 10% too narrow.", "With spin–orbit coupling a gap in r²SCAN is usually too narrow, so it needn't be nearer the real one than the gap without."], "structure": {"cell": {"a": 7.329, "c": 7.423}, "sites": [["Tl", "3a", 0, 0, 0], ["P", "3b", 0, 0, 0.5], ["F", "18f", 0.0564, 0.2014, 0.6265]], "relaxed_in": "r²SCAN", "starting_structure": "a calculated one from the Alexandria database"}, "values": {"filled_shells": {"Tl 6s": {"electrons_per_atom": 2.0, "centre_eV": -0.66, "lower_mark_eV": -3.5, "upper_mark_eV": -0.1}, "Tl 6p": {"electrons_per_atom": 0.3, "centre_eV": -3.64, "lower_mark_eV": -7.3, "upper_mark_eV": -1.8}, "P 3p": {"electrons_per_atom": 0.8, "centre_eV": -6.16, "lower_mark_eV": -6.3, "upper_mark_eV": -5.7}, "F 2p": {"electrons_per_atom": 5.5, "centre_eV": -3.05, "lower_mark_eV": -6.4, "upper_mark_eV": -1.1}}, "shares_within_0.3_eV_of_the_valence_band_top_percent": {"Tl 6s": 71, "F 2p": 27, "the rest": 1}, "shares_within_0.3_eV_of_the_conduction_band_bottom_percent": {"Tl 6p": 80, "F 2p": 4, "the rest": 16}, "shares_of_the_highest_filled_state_percent": {"Tl 6s": 69, "F 2p": 30, "the rest": 1}, "shares_of_the_lowest_empty_state_percent": {"Tl 6p": 79, "F 2p": 3, "the rest": 17}}, "ground_state": {"method": "r²SCAN", "program": "our DFT code", "energy_above_hull_meV_per_atom": 0, "magnetic_order": "none"}, "run_times": {"this_property": ["Our DFT code, r²SCAN single point with density of states (8 atoms, 5×5×5 k-mesh, 12×12×12 k-mesh for the density of states): 12 s on 16 vCPUs (Intel Xeon)."]}}